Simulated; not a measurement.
{"formula": "CuMnTaO6", "space_group": "P4_2nm", "property": "a calculation that gave no result", "of": {"calculation": "magnetocrystalline anisotropy", "settings": {"functional": "r2SCAN", "self-consistent": false}}, "method": {"name": "magnetocrystalline anisotropy, for the crystal as relaxed in r²SCAN+U (U = 3 eV on Cu and 1.7 eV on Mn)", "program": "dft"}, "notes": ["The remaining notes are on the crystal's structure and ground state.", "In our tests on ten oxides and oxychlorides of divalent Cu, the gap in r²SCAN with a U missed measured ones by 0.4 eV on average, and was from 1.0 too narrow to 0.4 too wide.", "r²SCAN+U can choose the wrong magnetic order, or give one to a crystal that really has none.", "Where Cu is beyond divalent, the gap and the moments can be false: r²SCAN with a U gave both to LaCuO₃, whose films are paramagnetic metals (Wang et al., arXiv:2504.07369, 2025)."], "caution": "The crystal's structure or ground state is in some doubt; see the notes after the results.", "structure": {"cell": {"a": 4.557, "c": 8.896}, "sites": [["Cu", "2a", 0, 0, 0], ["Mn", "2a", 0, 0, 0.3327], ["Ta", "2a", 0, 0, 0.6685], ["O", "4c", 0.1926, 0.1926, 0.4956], ["O", "4c", 0.1906, 0.1906, 0.1726], ["O", "4c", 0.206, 0.206, 0.8297]], "relaxed_in": "r²SCAN+U (U = 3 eV on Cu and 1.7 eV on Mn)", "starting_structure": "a calculated one from the Alexandria database"}, "ground_state": {"method": "r²SCAN+U", "program": "dft", "energy_above_hull_meV_per_atom": 85, "magnetic_order": "antiferromagnetic"}, "notes_on_the_results": {"notes": ["The anisotropy is not settled, since the spins' response to spin–orbit coupling comes out unstable. An unstable response may be the method's fault, or the calculated collinear order may be no minimum.", "The remaining notes are on the crystal's structure and ground state.", "In its magnetic order, a distortion shifts atoms by up to 0.01 Å, which is averaged out in the structure that is given."]}, "run_times": {"this_calculation": ["r²SCAN single point with force-theorem magnetic anisotropy, stopped by an error, 3 runs (36 atoms, 48 k-points, spin-polarised): 3.2 to 7.4 min each on 16 vCPUs (Intel Xeon), summing to 15 min."]}}